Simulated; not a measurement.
{"formula": "SnS", "space_group": "Fm-3m", "property": "Seebeck coefficient against doping and temperature", "of": {"carriers": "holes"}, "method": {"name": "Boltzmann equation at a constant relaxation time, on HSE06's bands with spin–orbit coupling, as our own script fitted them to its levels and r²SCAN's", "program": "The DFT code and BoltzTraP2 26.3.1", "known_error": "In our tests on 16 doped crystals with gaps under 1 eV in r²SCAN, it missed 66 measured coefficients by 20 μV/K in the median, and nine in ten by under 70."}, "notes": ["BoltzTraP2 interpolated the bands from 248 k-points that symmetry leaves distinct, and misses further points near the edges by about 1 meV.", "Each mass is that of one parabolic band with as many holes and the same conductivity or Seebeck coefficient. Those are of the holes alone, and count the undoped crystal's own among them.", "While one sign of carrier conducts, the coefficient depends on how the relaxation time changes with energy, and not on its length. The second set of values has scattering in proportion to the density of states, which in doped crystals missed measurements by more, nearly always falling short, and sometimes had the wrong sign.", "Doping only moves the Fermi level in the static crystal's bands, which is crude at 10²¹ per cm³. Phonon drag and polarons are left out, and whether the crystal can be so doped or so heated isn't calculated.", "The remaining notes are on the crystal's structure and ground state.", "The ground state's two gaps alone don't show whether spin–orbit coupling has inverted the bands."], "caution": "Some of these results are doubtful; see the notes after them.", "structure": {"cell": {"a": 5.811}, "sites": [["Sn", "4a", 0, 0, 0], ["S", "4b", 0.5, 0.5, 0.5]], "relaxed_in": "r²SCAN", "starting_structure": "a calculated one from the Materials Project"}, "values": {"net_doping_per_cm3": [1e+18, 1e+19, 1e+20, 1e+21], "seebeck_coefficient_microvolt_per_K": {"300 K": [72, 217, 64, 28], "600 K": [-16, 58, 115, 57], "900 K": [-11, 15, 126, 83]}, "seebeck_coefficient_with_scattering_by_density_of_states_microvolt_per_K": {"300 K": [90, 202, 49, -5], "600 K": [25, 80, 85, -4], "900 K": [31, 46, 89, 3]}, "conductivity_over_relaxation_time_1e18_per_ohm_m_s": {"300 K": [0.74, 2.5, 19, 120], "600 K": [5.1, 5.3, 18, 120], "900 K": [11, 11, 19, 120]}, "undoped_seebeck_coefficient_microvolt_per_K": {"300 K": -47, "600 K": -25, "900 K": -13}, "undoped_seebeck_coefficient_with_scattering_by_density_of_states_microvolt_per_K": {"300 K": -19, "600 K": 18, "900 K": 29}, "undoped_conductivity_over_relaxation_time_1e18_per_ohm_m_s": {"300 K": 0.72, "600 K": 5.1, "900 K": 11}, "undoped_carriers_of_each_sign_per_cm3": {"300 K": 1.3e+18, "600 K": 1.2e+19, "900 K": 3.1e+19}, "fermi_level_below_the_valence_band_top_eV": {"300 K": [-0.06, -0.01, 0.1, 0.49], "600 K": [-0.06, -0.04, 0.09, 0.48], "900 K": [-0.06, -0.05, 0.07, 0.46]}, "conductivity_mass_in_electron_masses": {"300 K": [0.11, 0.12, 0.15, 0.24], "600 K": [0.14, 0.14, 0.16, 0.24], "900 K": [0.16, 0.16, 0.17, 0.24]}, "seebeck_mass_in_electron_masses": {"300 K": [0.61, 0.59, 0.47, 0.94], "600 K": [0.52, 0.52, 0.49, 0.97], "900 K": [0.52, 0.52, 0.53, 0.97]}, "highest_power_factor_over_relaxation_time_1e10_W_per_m_K2_s": {"300 K": 14, "600 K": 39, "900 K": 80}, "doping_at_that_power_factor_per_cm3": {"300 K": 2e+19, "600 K": 1e+21, "900 K": 1e+21}, "seebeck_coefficient_at_that_power_factor_microvolt_per_K": {"300 K": 161, "600 K": 57, "900 K": 83}, "with_a_coefficient_of_at_least_100_microvolt_per_K": {"highest_power_factor_over_relaxation_time_1e10_W_per_m_K2_s": {"600 K": 24, "900 K": 51}, "doping_at_that_power_factor_per_cm3": {"600 K": 9e+19, "900 K": 4e+20}, "seebeck_coefficient_at_that_power_factor_microvolt_per_K": {"600 K": 118, "900 K": 100}}, "gap_of_these_bands_eV": 0.15}, "ground_state": {"method": "r²SCAN", "program": "dft", "energy_above_hull_meV_per_atom": 96, "magnetic_order": "none"}, "notes_on_the_results": {"notes": ["The bands are r²SCAN's, corrected by a fit to HSE06's own levels at 58 k-points. Near the edges the fit misses a point that is left out of it by about 2 meV, on average.", "The bands have a gap of 0.15 eV, against a gap of 0.16 eV in r²SCAN with spin–orbit coupling. A narrow gap or an overlap can change much with the method, and these results with it.", "Within 0.3 eV of their top, the valence bands have maxima at a point near k = (0.52, 0.52, 0.45) (4 valleys). Here k is in the reciprocal axes of the conventional cell. Valleys with a barrier of under 15 meV between them count as one.", "If the real crystal has a gap, even HSE06 may leave it too narrow or closed, since the structure was relaxed without one, which can move the bonds that set it.", "The undoped crystal's own electrons and holes change the coefficient by 10 μV/K or more up to 10¹⁹ per cm³ at 300 K, up to 10¹⁹ at 600 K and up to 10²⁰ at 900 K, and the second set's often at heavier doping and lower temperature too. Those values, of which some even have their sign reversed, hang on the gap, and on giving electrons and holes the same relaxation time.", "The undoped values hang on the gap, and the coefficient above all on the assumption that electrons and holes have the same relaxation time. At 600 and 900 K the two sets disagree even in its sign, so the bands alone don't settle it.", "The highest power factor is sought among the dopings of 10¹⁷ to 10²¹ per cm³ that give the coefficient the carriers' own sign, and leave the Fermi level within 0.5 eV of the gap. At 600 and 900 K it is still rising at one of those limits. At 600 and 900 K its coefficient is under 100 μV/K in size, so the carriers' own conduction of heat would leave a poor thermoelectric.", "The remaining notes are on the crystal's structure and ground state.", "The crystal lies 96 meV per atom above another structure of this formula, a measured one (COD 8104281) in space group Pnma.", "The ground state's bands, in r²SCAN, touch or overlap only slightly, and that functional can close a real gap."]}, "run_times": {"this_property": ["r²SCAN+SOC single point with band energies, 6 runs (2 atoms, 7×7×7 k-mesh): from 5 s (bands at 10 k-points) to 10 s (bands at 88 k-points) on 4 vCPUs (AMD EPYC), summing to 44 s.", "Gaussian-process model of a hybrid's correction to the bands, 3 runs: 1 to 2 s each on 4 vCPUs (AMD EPYC), summing to 5 s.", "HSE06+SOC single point with band energies, 2 runs (2 atoms, 5×5×5 k-mesh, light settings): 14 s (bands at 20 k-points) and 17 s (bands at 28 k-points) on 16 vCPUs (AMD EPYC).", "BoltzTraP2, band interpolation and Boltzmann transport (2 atoms, 3 bands, 248 irreducible k-points): 19 s on 4 vCPUs (AMD EPYC).", "BoltzTraP2, band interpolation and search for valleys (2 atoms, 3 bands, 248 irreducible k-points): 20 s on 4 vCPUs (AMD EPYC).", "Together these used 14 vCPU-minutes."]}}